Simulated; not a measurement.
{"formula": "CuBSe2", "space_group": "I-42d", "property": "band gap under pressure", "method": {"name": "r²SCAN, from cells of slightly less and more volume with the shape and atoms relaxed, at 0 K", "program": "dft", "known_error": "In our tests of r²SCAN on nine mostly stiff crystals without moments, the gap's dE/d ln V was on average 1.0 eV from the measured one and its dE/dP 7 meV per GPa, though a soft crystal's error per GPa can be many times that."}, "notes": ["The remaining notes are on the crystal's structure and ground state.", "r²SCAN puts Cu's and Ag's filled d levels too high, so such a compound's gap is typically 0.6 to 1.1 eV too narrow, and can close."], "values": {"gap_slope_with_pressure_meV_per_GPa": -19.8, "gap_slope_with_log_volume_eV": 1.93, "least_direct_gap_slope_with_log_volume_eV": 1.93, "hydrostatic_bulk_modulus_GPa": 97.7}, "structure": {"cell": {"a": 5.287, "c": 9.67}, "sites": [["Cu", "4a", 0, 0, 0], ["B", "4b", 0, 0, 0.5], ["Se", "8d", 0.2964, 0.25, 0.125]], "relaxed_in": "r²SCAN", "starting_structure": "a calculated one from the Materials Project"}, "ground_state": {"method": "r²SCAN", "program": "dft", "energy_above_hull_meV_per_atom": 42, "band_gap_eV": 1.71, "magnetic_order": "none"}, "notes_on_the_results": {"notes": ["With 2% less and more volume (steps of 0.02 in ln V), and the shape and atoms relaxed, the pressure changes by +2.04 and −1.87 GPa, which is a bulk modulus of 97.7 GPa. Each 1% of volume changes a by 0.33% and c by 0.34%.", "The r²SCAN gap changes by −39 meV when squeezed and by +38 meV when stretched, so dE/d ln V is 1.93 eV and dE/dP is −19.8 meV per GPa.", "The gap stays direct, so the least direct gap has nearly the same slope."]}, "run_times": {"this_property": ["r²SCAN relaxation in a fixed cell, 5 runs (8 atoms, 288 k-points): from 12 s (1 step) to 62 s (3 steps) on 4 vCPUs (AMD EPYC), summing to 2.7 min.", "r²SCAN single point with band energies, 3 runs (8 atoms, 75 k-points, bands at 21 k-points): 5 to 6 s each on 4 vCPUs (AMD EPYC), summing to 16 s.", "Together these used 12 vCPU-minutes."]}}